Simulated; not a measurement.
{"formula": "Ca2MnO4", "space_group": "Cmce", "property": "dielectric response", "method": {"name": "r²SCAN+U (U = 1.7 eV on Mn) finite displacements for the vibrations and the Born charges, by forces and Berry phases, and HSE06 perturbation theory for the electronic permittivity, at 0 K, in its magnetic order", "program": "dft", "known_error": "In our tests of this method on magnetic insulators in which HSE06 gave a value, most of them with a U, the electronic permittivity was typically 5% from the measured one (12 crystals, whose mean errors reached 10%), and the static one typically 7% (15, many measured at room temperature, whose mean errors reached 21%)."}, "notes": ["Perturbation theory here doesn't take r²SCAN with spin, so the electronic permittivity is HSE06's, on the same structure.", "The indices and the reflectance, at normal incidence, hold well below the gap and above the vibrations, and the polarisability is by Clausius and Mossotti's relation. A single permittivity is a mean over directions, and the single index and the reflectance follow from the mean electronic permittivity. The principal indices are listed lowest first, and the birefringence is their spread.", "Tensors have x along a and y in the plane of a and b, and a Born tensor is that of the atom at its site's listed position, with a row for each direction of the field. An element's sites are numbered in the structure's order.", "The listed frequencies are harmonic, at Γ and transverse, with each degenerate set given once. Stability away from Γ wasn't calculated.", "The remaining notes are on the crystal's structure and ground state.", "In our tests on oxides, the gap in r²SCAN with a U missed measured ones by 0.5 eV on average, and was about as often too wide as too narrow.", "r²SCAN+U can choose the wrong magnetic order, or give one to a crystal that really has none."], "structure": {"cell": {"a": 12.068, "b": 5.169, "c": 5.169}, "sites": [["Ca", "8d", 0.3514, 0, 0], ["Mn", "4a", 0, 0, 0], ["O", "8d", 0.161, 0, 0], ["O", "8f", 0, 0.2053, 0.2947]], "relaxed_in": "r²SCAN+U (U = 1.7 eV on Mn)", "starting_structure": "a calculated one from the Open Quantum Materials Database"}, "values": {"static_permittivity": 21.6, "electronic_permittivity": 4.95, "ionic_permittivity": 16.7, "refractive_index": 2.23, "principal_refractive_indices": [2.187, 2.244, 2.244], "birefringence": 0.057, "reflectance_below_the_gap": 0.144, "electronic_polarisability_Å3_per_formula_unit": 10.9, "static_permittivity_tensor": [[13.8, 0, 0], [0, 24.9, 0], [0, 0, 26.1]], "electronic_permittivity_tensor": [[4.78, 0, 0], [0, 5.04, 0], [0, 0, 5.04]], "born_charges_e": [{"site": "Ca", "mean": 2.47, "tensor": [[2.78, 0, 0], [0, 2.32, 0.12], [0, 0.13, 2.32]]}, {"site": "Mn", "mean": 5.37, "tensor": [[3.87, 0, 0], [0, 6.12, 0.81], [0, -0.79, 6.13]]}, {"site": "O1", "mean": -2.35, "tensor": [[-3.49, 0, 0], [0, -1.77, -0.04], [0, 0.05, -1.78]]}, {"site": "O2", "mean": -2.81, "tensor": [[-1.23, 0, 0], [0, -3.6, -1.87], [0, -1.87, -3.61]]}], "infrared_active_frequencies_cm-1": [132, 157, 194, 205, 251, 283, 296, 307, 318, 378, 385, 412, 479, 484, 507, 616, 617], "permittivity_that_each_adds": [2.45, 2.96, 1.59, 0.72, 0.06, 0.03, 0.64, 0.18, 0.48, 1.95, 1.67, 2.11, 0.0, 0.01, 0.27, 0.77, 0.77], "other_optical_frequencies_cm-1": [69, 109, 143, 157, 200, 214, 236, 266, 288, 288, 289, 320, 345, 384, 429, 440, 487, 487, 518, 579, 694, 838], "highest_polar_longitudinal_frequency_cm-1": 826}, "ground_state": {"method": "r²SCAN+U", "program": "dft", "energy_above_hull_meV_per_atom": 0, "magnetic_order": "antiferromagnetic"}, "notes_on_the_results": {"notes": ["Of the 16.7 that the ions add to the mean permittivity, 2.96 comes from the vibration at 157 cm⁻¹ (kinetic energy 73% Ca and 19% O), 2.45 from that at 132 cm⁻¹ (83% Ca and 11% O) and 2.11 from that at 412 cm⁻¹ (56% O and 42% Mn). The polar vibrations' mean frequency, weighted by what each adds and taken over inverse squares, is 210 cm⁻¹.", "The lowest optical vibration's kinetic energy is 70% O and 30% Ca, and the highest one's 100% O.", "The structure's symmetry forbids piezoelectricity.", "For comparison, the crystal was relaxed again and calculated wholly in PBEsol, with a U of 3.9 eV on Mn. Its volume there is 0.9% smaller. Its gap on the k-mesh is then 1.28 eV. That gives a mean electronic permittivity of 6.09 and a static one of 23.6, with the lowest vibration at 51 cm⁻¹. That relaxation, and any run in PBEsol with phonons or Berry phases, count in this record's times, but not in its values."]}, "run_times": {"this_property": ["r²SCAN+U finite-difference Γ-point phonons with their ground state (14 atoms, 120 k-points, spin-polarised): 1.7 min on 16 vCPUs (AMD EPYC).", "r²SCAN+U single point with Berry-phase polarisation, 13 runs (14 atoms, 6×6×6 k-mesh, spin-polarised): 8 to 78 s each on 16 vCPUs, summing to 5.4 min.", "HSE06 single point (14 atoms, 36 k-points, spin-polarised): 13 s on 16 vCPUs (AMD EPYC).", "HSE06 DFPT permittivity and Born charges with their ground state (14 atoms, 36 k-points, further k-points of its own for the field's response, spin-polarised): 9.4 min on 16 vCPUs (AMD EPYC).", "PBEsol+U single point (14 atoms, 75 k-points, spin-polarised): 15 s on 4 vCPUs (Intel Xeon).", "PBEsol+U single point (14 atoms, 256 k-points, spin-polarised): 16 s on 16 vCPUs (Intel Xeon).", "PBEsol+U relaxation (14 atoms, 75 k-points, spin-polarised, 6 steps): 14 s on 16 vCPUs (Intel Xeon).", "PBEsol+U single point with band energies, 2 runs (14 atoms, 256 k-points, spin-polarised): 10 s (bands at 123 k-points) and 28 s (bands at 30 k-points) on 16 vCPUs.", "PBEsol+U DFPT Γ-point phonons, permittivity and Born charges with their ground state (14 atoms, 144 k-points, further k-points of its own for the field's response, spin-polarised): 3.8 min on 16 vCPUs (Intel Xeon).", "Together these used 5.8 vCPU-hours."]}}